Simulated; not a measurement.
{"formula": "Ni3FeTe4", "space_group": "P-43m", "property": "electric field gradients and quadrupole couplings", "method": {"name": "r²SCAN", "program": "our DFT code", "known_error": "In our tests on 74 crystals, none a known magnet or with a U, 83 quadrupole couplings lay typically 10% from the measured ones, but small ones can be far off, and in four salts with nearly degenerate d orbitals Fe's Mössbauer splittings were mostly 1.6 to 3 times too large."}, "notes": ["The gradients are for atoms at rest. Vzz is the tensor's principal value of largest size. A coupling is the size of eQVzz/h, for the isotope's tabulated quadrupole moment Q (Stone, IAEA, INDC(NDS)-0833, 2021).", "Spin–orbit coupling is left out, which can move the gradients at and beside Te. In our tests it moved some heavy elements' by next to nothing, and Bi's in Bi₂Se₃ by over half.", "The gradient at Ni is less sure than the known error says. In our repeats of gradients over 0.3 × 10²¹ V/m² that passed our other checks, our DFT code's and VASP's sizes differed by over a quarter at 17 of 48 sites of Ni and 12 of 44 of Ir, against 4% of all others.", "The remaining notes are on the crystal's structure and ground state.", "r²SCAN can give a metal moments that are too large, or that the real one lacks, and can choose the wrong order."], "caution": "Some of these results are doubtful; see the notes after them.", "values": {"sites": {"Ni": {"Vzz_1e21_V_per_m2": -1.22, "asymmetry": 0.0, "Vzz_axis": "along ⟨100⟩", "isotope": "61Ni", "quadrupole_coupling_size_MHz": 4.78, "highest_NQR_line_MHz": 2.39}, "Fe": {"Vzz_1e21_V_per_m2": -0.21, "asymmetry": 0.0}, "Te": {"Vzz_1e21_V_per_m2": 2.6, "asymmetry": 0.61}}}, "structure": {"cell": {"a": 5.661}, "sites": [["Ni", "3c", 0, 0.5, 0.5], ["Fe", "1b", 0.5, 0.5, 0.5], ["Te", "4e", 0.2399, 0.2399, 0.2399]], "relaxed_in": "r²SCAN", "starting_structure": "a calculated one from the Alexandria database"}, "ground_state": {"method": "r²SCAN", "program": "our DFT code", "energy_above_hull_meV_per_atom": 66, "magnetic_order": "antiferromagnetic"}, "notes_on_the_results": {"notes": ["By Löwdin's projections, Ni's d orbitals hold 8.90 electrons, and dxy + dx²−y² − (dxz + dyz)/2 − dz² is 0.00, with z along the axis of Vzz. These counts move charge from anions to cations, so they compare only between sites with like neighbours, and to about 0.03 electron. A positive imbalance makes Vzz more positive, but uneven p orbitals, which aren't counted, often outweigh it.", "At Fe and Te, a coarser mesh of k-points may change the gradient by up to a quarter, or by 0.04 × 10²¹ V/m² where it is small.", "The gradients are those of the magnetic state, whose order, uneven filling of the orbitals or slight distortion can give a site a gradient or an asymmetry that the structure's symmetry forbids. Where it makes a site's atoms differ, the largest is given. Vzz runs from −1.22 to +0.57 at Ni. An NQR line leaves out the hyperfine field of that order, which would split it.", "The remaining notes are on the crystal's structure and ground state.", "In its magnetic order, a distortion strains the crystal by up to 1.7%, which is averaged out in the structure that is given."]}, "run_times": {"this_property": ["Our DFT code, r²SCAN single point with electric field gradients, 2 runs (16 atoms, spin-polarised): 47 s (250 k-points) and 58 s (504 k-points) on 16 vCPUs (AMD EPYC).", "Our DFT code, r²SCAN single point (16 atoms, 250 k-points, spin-polarised): 57 s on 16 vCPUs (AMD EPYC).", "Together these used 43 vCPU-minutes."]}}